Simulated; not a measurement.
{"formula": "Li5Ca7Sn11", "space_group": "Cmcm", "property": "plasma frequency and Fermi velocity", "method": {"name": "r²SCAN", "program": "The DFT code and BoltzTraP2 26.3.1", "known_error": "In our tests on 28 metals, its plasma frequencies missed the measured ones by 13% in the median and were mostly too high, most of all in the magnets Fe and FeSn, at 1.7 and 2.6 times the measured."}, "notes": ["BoltzTraP2 interpolated the bands from 309 irreducible k-points. The sums over the Fermi surface are at 300 K, without spin–orbit coupling. The plasma frequency is Drude's, unscreened. All electrons are taken to have one mean free path λ, which isn't calculated. Correlations that make electrons heavier are left out."], "structure": {"cell": {"a": 4.621, "b": 17.148, "c": 31.79}, "sites": [["Li", "4c", 0, 0.1676, 0.25], ["Li", "8f", 0, 0.2035, 0.5299], ["Li", "8f", 0, 0.2903, 0.6159], ["Ca", "4c", 0, 0.3603, 0.25], ["Ca", "8f", 0, 0.3954, 0.1024], ["Ca", "8f", 0, 0.3993, 0.5278], ["Ca", "8f", 0, 0.4463, 0.6827], ["Sn", "4c", 0, 0.9996, 0.25], ["Sn", "8f", 0, 0.0401, 0.5397], ["Sn", "8f", 0, 0.0787, 0.1064], ["Sn", "8f", 0, 0.0995, 0.6759], ["Sn", "8f", 0, 0.2248, 0.0604], ["Sn", "8f", 0, 0.2594, 0.7056]], "relaxed_in": "r²SCAN", "starting_structure": "a measured one from the Crystallography Open Database"}, "values": {"plasma_frequency_eV": 2.14, "rms_fermi_velocity_1e5_m_per_s": 3.91, "resistivity_times_mean_free_path_1e-16_ohm_m2": 45.9, "lowest_plasma_frequency_eV": 0.64, "highest_plasma_frequency_eV": 3.46, "resistivity_times_mean_free_path_along_best_axis_1e-16_ohm_m2": 18.5, "resistivity_times_mean_free_path_along_worst_axis_1e-16_ohm_m2": 439}, "ground_state": {"method": "r²SCAN", "program": "dft", "energy_above_hull_meV_per_atom": 37, "magnetic_order": "none"}, "notes_on_the_results": {"notes": ["The plasma frequency is 3.46 eV along a, 1.17 along b and 0.64 along c, with a root mean square of 2.14. On their own k-mesh, these sums have 0.31 states per eV and atom at the Fermi level.", "The resistivity times λ is 18.5 × 10⁻¹⁶ Ω m² along a, 109 along b and 439 along c, with a harmonic mean of 45.9."]}, "run_times": {"this_property": ["r²SCAN single point with band energies, 7 runs (46 atoms, 40 k-points): from 70 s (bands at 28 k-points) to 9.6 min (bands at 320 k-points) on 16 vCPUs (Intel Xeon), summing to 38 min.", "BoltzTraP2, band interpolation and Boltzmann transport, 4 runs (46 atoms, 18 bands): from 2 s (28 irreducible k-points) to 5 s (309 irreducible k-points) on 4 vCPUs (AMD EPYC), summing to 12 s.", "Together these used 10 vCPU-hours."]}}